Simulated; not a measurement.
{"formula": "V4O9", "space_group": "Cmmm", "property": "a calculation that gave no result", "of": {"calculation": "magnetocrystalline anisotropy", "settings": {"functional": "r2SCAN", "self-consistent": false}}, "method": {"name": "magnetocrystalline anisotropy, for the crystal as relaxed in r²SCAN+U (U = 1 eV on V)", "program": "dft"}, "notes": ["The remaining notes are on the crystal's structure and ground state.", "r²SCAN+U can choose the wrong magnetic order, or give one to a crystal that really has none.", "A U can give moments to a compound with one d electron that really has none, as it does the metal SrVO₃, and VO₂, whose ions really pair."], "caution": "The crystal's structure or ground state is in some doubt; see the notes after the results.", "structure": {"cell": {"a": 8.626, "b": 10.373, "c": 7.29}, "sites": [["V", "8n", 0, 0.204, 0.2284], ["V", "8o", 0.3174, 0, 0.2557], ["O", "4g", 0.3007, 0, 0], ["O", "4h", 0.3465, 0, 0.5], ["O", "4i", 0, 0.1622, 0], ["O", "8n", 0, 0.3733, 0.2431], ["O", "16r", 0.1633, 0.1341, 0.2994]], "relaxed_in": "r²SCAN+U (U = 1 eV on V)", "starting_structure": "a calculated one from the Open Quantum Materials Database"}, "ground_state": {"method": "r²SCAN+U", "program": "dft", "energy_above_hull_meV_per_atom": 77, "magnetic_order": "ferromagnetic", "kind_of_order_is_decided_in_this_method": false}, "notes_on_the_results": {"notes": ["The anisotropy is not settled, since the spins' response to spin–orbit coupling could not be solved in second variation. Self-consistent runs, which don't need that response, weren't made.", "The remaining notes are on the crystal's structure and ground state.", "Another structure of this formula, a measured one (COD 1528207) in space group Pnma, lies 67 meV per atom below the crystal.", "The magnetic order is undecided, since the lowest states are too close to rank with confidence.", "The gap depends on the order: in r²SCAN+U and on the same k-points, another state, with opposed spins and no net moment, has a gap that is 0.24 eV wider."]}, "run_times": {"this_calculation": ["r²SCAN single point with force-theorem magnetic anisotropy, stopped by an error (26 atoms, 48 k-points, spin-polarised): 23 s on 16 vCPUs (AMD EPYC).", "r²SCAN single point (26 atoms, 48 k-points, spin-polarised): 1.9 min on 4 vCPUs (Intel Xeon).", "pymatgen, Ewald sums of magnetic dipoles: 1 s on 4 vCPUs (AMD EPYC).", "Together these used 14 vCPU-minutes."]}}